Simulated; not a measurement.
{"formula": "Bi3TeO7", "space_group": "C222_1", "property": "plasma frequency and Fermi velocity", "method": {"name": "r²SCAN", "program": "The DFT code and BoltzTraP2 26.3.1", "known_error": "In our tests on 28 metals, its plasma frequencies missed the measured ones by 13% in the median and were mostly too high, most of all in the magnets Fe and FeSn, at 1.7 and 2.6 times the measured."}, "notes": ["BoltzTraP2 interpolated the bands from 5202 irreducible k-points. The sums over the Fermi surface are at 300 K, without spin–orbit coupling. The plasma frequency is Drude's, unscreened. All electrons are taken to have one mean free path λ, which isn't calculated. Correlations that make electrons heavier are left out."], "caution": "Some of these results are doubtful; see the notes after them.", "structure": {"cell": {"a": 7.931, "b": 10.955, "c": 7.758}, "sites": [["Bi", "4a", 0.0399, 0, 0], ["Bi", "8c", 0.2386, 0.2568, 0.7559], ["Te", "4a", 0.5036, 0, 0], ["O", "4b", 0, 0.1306, 0.25], ["O", "4b", 0, 0.5515, 0.25], ["O", "4b", 0, 0.8583, 0.25], ["O", "8c", 0.1711, 0.37, 0.0429], ["O", "8c", 0.2096, 0.3831, 0.4597]], "relaxed_in": "r²SCAN", "starting_structure": "a calculated one from the Alexandria database"}, "values": {"plasma_frequency_eV": 1.39, "rms_fermi_velocity_1e5_m_per_s": 2.93, "resistivity_times_mean_free_path_1e-16_ohm_m2": 76.7, "lowest_plasma_frequency_eV": 0.64, "highest_plasma_frequency_eV": 2.22, "resistivity_times_mean_free_path_along_best_axis_1e-16_ohm_m2": 30.2, "resistivity_times_mean_free_path_along_worst_axis_1e-16_ohm_m2": 347}, "ground_state": {"method": "r²SCAN", "program": "dft", "energy_above_hull_meV_per_atom": 136, "magnetic_order": "none"}, "notes_on_the_results": {"notes": ["The plasma frequency is 2.22 eV along c, 0.65 along b and 0.64 along a, with a root mean square of 1.39. On their own k-mesh, these sums have 0.13 states per eV and atom at the Fermi level.", "The resistivity times λ is 30.2 × 10⁻¹⁶ Ω m² along c, 319 along b and 347 along a, with a harmonic mean of 76.7.", "Its free electrons move almost only along one direction. Such a metal often opens a gap by a Peierls distortion, which needs a larger cell or less symmetry than the relaxation allows.", "The remaining notes are on the crystal's structure and ground state.", "The ground state's Fermi level lies about 0.5 eV above a gap of about 0.7 eV, with 2 electrons between them for every 22 atoms."]}, "run_times": {"this_property": ["r²SCAN single point with band energies, 15 runs (22 atoms, 144 k-points): from 25 s (bands at 48 k-points) to 3.9 min (bands at 1,301 k-points) on 16 vCPUs (AMD EPYC), summing to 29 min.", "BoltzTraP2, band interpolation and Boltzmann transport, 5 runs (22 atoms, 2 bands): from 2 s (48 irreducible k-points) to 14 s (1,872 irreducible k-points) on 4 vCPUs (AMD EPYC), summing to 23 s.", "BoltzTraP2, band interpolation and Boltzmann transport (22 atoms, 2 bands, 5,202 irreducible k-points): 80 s on 32 vCPUs (AMD EPYC).", "Together these used 8.4 vCPU-hours."]}}